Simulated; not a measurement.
{"formula": "Mg3Nb6O11", "space_group": "P-3m1", "property": "point defect", "of": {"defect": "C on O's site", "site": ["O", "3f", 0.5, 0, 0.5]}, "method": {"name": "HSE06 supercell at one k-point, with the atoms held where r²SCAN left them after a search in PBEsol, and corrected for its size", "program": "VASP 6.6.1, with our DFT code for the band gap and the permittivities, and pydefect 0.10.1 for the correction", "known_error": "Only two deep acceptors' levels were checked, which were 0.06 and 0.13 eV deeper than measured."}, "notes": ["Charges from 0 to −2 were calculated, in a supercell of 60 atoms whose images lie 9.6 Å apart. There, at one mean-value k-point, away from Γ, VASP relaxed nine defect structures with PBEsol, and then, with r²SCAN, the best at each charge that the defect held. A relaxation stops, often at its first step in the second functional, once it is predicted to gain under 4 meV more in the first or 8 meV in the second, and that gain is counted. One that runs out of steps may have up to 50 meV left. The size correction (after Kumagai and Oba) uses a static permittivity of 10.3 to 14.3 by axis. Of three sites it is on the one that is lowest at a charge of −2, by 1.67 and 1.76 eV in PBEsol. Its other charges were started only there, and on another site its levels may differ.", "Only the nearest neighbours are listed, so longer bonds may be left out."], "caution": "Some of these results are doubtful; see the notes after them.", "structure": {"cell": {"a": 6.049, "c": 7.467}, "sites": [["Mg", "1a", 0, 0, 0], ["Mg", "2d", "1/3", "2/3", 0.0765], ["Nb", "6i", 0.1544, 0.8456, 0.653], ["O", "2d", "1/3", "2/3", 0.8123], ["O", "3f", 0.5, 0, 0.5], ["O", "6i", 0.1559, 0.8441, 0.1733]], "relaxed_in": "r²SCAN", "starting_structure": "a measured one from the Crystallography Open Database"}, "values": {"host_band_gap_eV": 1.23, "stable_charges": [0, -1, -2], "further_charges_may_be_stable": true, "transition_levels": [{"charges": "0/-1", "above_valence_band_eV": 0.75, "below_conduction_band_eV": 0.48}, {"charges": "-1/-2", "above_valence_band_eV": 1.02, "below_conduction_band_eV": 0.21}]}, "ground_state": {"method": "r²SCAN", "program": "our DFT code", "energy_above_hull_meV_per_atom": 0, "magnetic_order": "none"}, "notes_on_the_results": {"notes": ["VASP then ran HSE06 on three of the defect's structures and on the perfect cell, with the atoms held. Those are the states that were stable in r²SCAN or might become so, and the hybrid hasn't tested any other charge. The valence-band top is the perfect cell's highest level, moved by r²SCAN's step from its k-point to the true top, and the gap of 1.2 eV is HSE06's by our DFT code.", "As the Fermi level rises through the gap, the defect's charge goes from 0 to −1, then −2. (0/−1) lies 0.75 eV above the valence-band top and 0.48 eV below the conduction-band bottom. (−1/−2) lies 1.02 eV above the valence-band top and 0.21 eV below the conduction-band bottom. No positive state was found to be stable in the gap.", "Counting from the valence-band top, the study from r²SCAN's energies, in the same gap, has (0/−1) at 0.77 eV; (−1/−2) at 1.07 eV.", "At a charge of −2, it has 4 Nb at 2.10 Å, where O had 4 Nb at 2.14 Å. At a charge of −1, with one unpaired electron, it has 4 Nb at 2.09 Å, where O had 4 Nb at 2.14 Å. At a charge of 0, it has 4 Nb at 2.09 Å, where O had 4 Nb at 2.14 Å.", "No run was made at a positive charge, since the search stops where PBEsol shows no level of the defect's own for more holes, so such a state isn't ruled out. That near the conduction-band bottom, and at so high a charge, (−1/−2) may not lie in the gap at all, given the error of the correction for the cell's size. Not every starting structure settled in the search for a distortion that traps a hole at a charge of −2, so a lower state at a charge of −1 may have been missed.", "The remaining notes are on the crystal's structure and ground state.", "At its size, the gap in r²SCAN is typically 20 to 40% too narrow, by our tests, and can be under half the real one."]}, "run_times": {"this_property": ["Our DFT code, r²SCAN single point (20 atoms, 36 k-points): 5 s on 4 vCPUs (Intel Xeon 6975P-C).", "Our DFT code, HSE06 single point with band energies (20 atoms, 100 k-points, bands at 2 k-points): 1.9 min on 16 vCPUs (AMD EPYC).", "Our DFT code, r²SCAN single point with band energies (20 atoms, 100 k-points, bands at 4 k-points): 6 s on 4 vCPUs (AMD EPYC).", "Our DFT code, r²SCAN DFPT Γ-point phonons, permittivity and Born charges with their ground state (20 atoms, 5×5×5 k-mesh, 5×5×5 k-mesh for the density and further k-points of its own for the field's response): 3.2 min on 4 vCPUs (Intel Xeon Platinum 8488C).", "pydefect, finite-size charge corrections, 10 runs: 2 to 3 s each on 4 vCPUs, summing to 21 s.", "Its runs, timed or not, include those on the perfect crystal, and the semilocal search for the defect's structures."]}}